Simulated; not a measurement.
{"formula": "LuGa(BO3)2", "space_group": "R-3", "property": "relaxed structure and formation energy", "method": {"name": "r²SCAN", "program": "dft", "known_error": "On oxides and halides in our tests, it missed measured formation enthalpies by 0.07 eV per atom and volumes by 1% on average. Its competing phases and elements may have used any of our builds. Put on one zero, their energies agreed within 0.13 meV per atom in nine of ten, but about one magnetic run in fifty ended in another state."}, "notes": ["A learned potential took the relaxation's first steps, and DFT finished it. No distortion of lower symmetry was looked for, except any that an order of spins or orbitals brings, so the crystal may be unstable against one.", "The hull is built from a list of measured and predicted phases of these elements, in the same method. Most of those were relaxed by a learned potential and then loosely by DFT, which in a few left the potential's cell as it was.", "Our list of phases has no other structure of this formula, so none was compared.", "The gap in r²SCAN is typically 20 to 30% too narrow, by our tests."], "structure": {"cell": {"a": 4.729, "c": 15.267}, "sites": [["Lu", "3a", 0, 0, 0], ["Ga", "3b", 0, 0, 0.5], ["B", "6c", 0, 0, 0.2407], ["O", "18f", 0.0256, 0.303, 0.2436]], "relaxed_in": "r²SCAN", "before_relaxation": {"source": "a calculated one, made by putting other elements into a structure from the Materials Project or the Crystallography Open Database and relaxing it with the learned potential PET-OMat", "space_group": "R-3", "cell": {"a": 4.764, "c": 15.387}, "sites": [["Lu", "3a", 0, 0, 0], ["Ga", "3b", 0, 0, 0.5], ["B", "6c", 0, 0, 0.2412], ["O", "18f", 0.0205, 0.3008, 0.2443]]}}, "values": {"formation_energy_eV_per_atom": -2.834, "energy_above_hull_meV_per_atom": 4, "cohesive_energy_eV_per_atom": 6.49, "band_gap_eV": 5.64, "gap_is_direct": false, "least_direct_gap_eV": 5.87, "density_g_per_cm3": 6.11, "volume_Å3_per_atom": 9.85, "magnetic_order": "none", "dimensions_of_bonding": 3, "is_polar": false, "nearest_neighbours_Å": {"B–O": 1.38, "Ga–O": 1.99, "Lu–O": 2.24}, "neighbours": {"Lu": "6 O at 2.24 Å [LuO₆ octahedron, angles 87 to 93°]", "Ga": "6 O at 1.99 Å [GaO₆ octahedron]", "B": "3 O at 1.38 Å", "O": "1 B at 1.38 Å, 1 Ga at 1.99 Å (B–O–Ga 122°) and 1 Lu at 2.24 Å"}, "shortest_distances_of_other_pairs_Å": {"Lu–Ga": 3.73}, "lowest_mixture_of_other_formulas": [{"formula": "GaBO3", "space_group": "R-3c", "share_of_atoms": 0.5, "formation_energy_eV_per_atom": -2.343, "structure_is_from": "the Materials Project"}, {"formula": "LuBO3", "space_group": "C2/c", "share_of_atoms": 0.5, "formation_energy_eV_per_atom": -3.334, "structure_is_by_analogy": true}], "energy_above_that_mixture_meV_per_atom": 4}, "notes_on_the_results": {"notes": ["Through its 6 O, Lu shares corners with 6 Ga and 6 B. Through its 6 O, Ga shares corners with 6 Lu and 6 B. Through its 3 O, B shares corners with 3 Lu and 3 Ga.", "The formation energy is relative to hcp Lu (ferromagnetic in r²SCAN, unlike the real metal; the moments lower that metal by about 25 meV per Lu atom), α-Ga, α-rhombohedral B and O₂ molecules.", "No moments survive from a start with parallel spins.", "The band gap is indirect, from the zone-boundary point k = (0.5, 0, 0.5) to Γ. The least direct gap lies at Γ. Here k is in the reciprocal axes of the conventional cell."]}, "run_times": {"relaxation_and_ground_state": ["The learned potential PET-MAD, first guess at the structure, which DFT may not use (10 atoms): 9 s on 4 vCPUs (Intel Xeon).", "r²SCAN single point, 2 runs (10 atoms): 6 s (432 k-points) and 8 s (100 k-points, spin-polarised) on 4 vCPUs.", "r²SCAN relaxation (10 atoms, 100 k-points, 4 steps): 4 s on 4 vCPUs (Intel Xeon 6975P-C).", "r²SCAN single point with band energies, 2 runs (10 atoms, 100 k-points): 8 s (bands at 139 k-points) and 9 s (bands at 31 k-points) on 4 vCPUs.", "Together these used 2.9 vCPU-minutes."]}}